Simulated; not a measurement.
{"formula": "Cu2HgSnTe2Se2", "space_group": "C2", "property": "Seebeck coefficient against doping and temperature", "of": {"carriers": "holes"}, "method": {"name": "Boltzmann equation at a constant relaxation time, on HSE06's bands with spin–orbit coupling, as our own script fitted them to its levels and r²SCAN's", "program": "The DFT code and BoltzTraP2 26.3.1", "known_error": "In our tests on five undoped semimetals at 300 K, it had the wrong sign in two, and missed the measured coefficients by 8 to 79 μV/K, while it gave another, Fe₂VAl, a false gap of about 1 eV. In later tests with the DFT code on ScAs and WSi₂, whose bands overlap by over 1 eV, it had the right signs, and missed their small coefficients by up to 7 μV/K. In our tests on 16 doped crystals with gaps under 1 eV in r²SCAN, it missed 66 measured coefficients by 20 μV/K in the median, and nine in ten by under 70."}, "notes": ["BoltzTraP2 interpolated the bands from 381 k-points that symmetry leaves distinct, and misses further points near the edges by about 3 meV.", "The undoped values hang on the gap, and the coefficient above all on the assumption that electrons and holes have the same relaxation time. At 300 K they hold only for a perfect crystal, since a real one's defects can outnumber so few carriers.", "Each mass is that of one parabolic band with as many holes and the same conductivity or Seebeck coefficient. Those are of the holes alone, and count the undoped crystal's own among them.", "The values without an axis are for grains of all orientations side by side. In so low a symmetry the axes are the conductivity's principal ones, which are found anew at each doping and temperature.", "While one sign of carrier conducts, the coefficient depends on how the relaxation time changes with energy, and not on its length. The second set of values has scattering in proportion to the density of states, which in doped crystals missed measurements by more, nearly always falling short, and sometimes had the wrong sign.", "Doping only moves the Fermi level in the static crystal's bands, which is crude at 10²¹ per cm³. Phonon drag and polarons are left out, and whether the crystal can be so doped or so heated isn't calculated.", "The remaining notes are on the crystal's structure and ground state.", "r²SCAN+rVV10 puts Cu's and Ag's filled d levels too high, so such a compound's gap is typically 0.6 to 1.1 eV too narrow, and can close."], "caution": "Some of these results are doubtful; see the notes after them.", "structure": {"cell": {"a": 13.254, "b": 6.028, "c": 6.018, "beta": 116.4}, "sites": [["Cu", "4c", 0.2499, 0, 0.2766], ["Hg", "2a", 0, 0.4976, 0], ["Sn", "2b", 0, 0.0284, 0.5], ["Te", "4c", 0.1451, 0.7609, 0.8873], ["Se", "4c", 0.14, 0.2514, 0.3918]], "relaxed_in": "r²SCAN+rVV10", "starting_structure": "a calculated one from the Open Quantum Materials Database"}, "values": {"net_doping_per_cm3": [1e+18, 1e+19, 1e+20, 1e+21], "seebeck_coefficient_microvolt_per_K": {"300 K": [422, 238, 96, 39], "600 K": [34, 340, 187, 77], "900 K": [-131, 182, 248, 110]}, "seebeck_coefficient_with_scattering_by_density_of_states_microvolt_per_K": {"300 K": [280, 140, 39, 13], "600 K": [-268, -13, 98, 27], "900 K": [-156, -202, 68, 43]}, "seebeck_coefficient_by_axis_microvolt_per_K": {"best conducting": {"300 K": [408, 226, 92, 38], "600 K": [89, 333, 179, 74], "900 K": [-160, 213, 241, 107]}, "second": {"300 K": [429, 242, 96, 40], "600 K": [23, 342, 189, 78], "900 K": [-134, 179, 250, 110]}, "third": {"300 K": [439, 251, 102, 40], "600 K": [-16, 346, 194, 79], "900 K": [-96, 150, 254, 114]}}, "conductivity_over_relaxation_time_1e18_per_ohm_m_s": {"300 K": [0.057, 0.54, 4.3, 42], "600 K": [0.12, 0.47, 4.2, 41], "900 K": [0.7, 0.66, 4.2, 39]}, "conductivity_over_relaxation_time_by_axis_1e18_per_ohm_m_s": {"best conducting": {"300 K": [0.075, 0.69, 5.1, 45], "600 K": [0.13, 0.55, 4.8, 43], "900 K": [0.72, 0.71, 4.7, 41]}, "second": {"300 K": [0.053, 0.52, 4.2, 43], "600 K": [0.12, 0.46, 4.2, 42], "900 K": [0.71, 0.66, 4.1, 40]}, "third": {"300 K": [0.042, 0.42, 3.7, 38], "600 K": [0.12, 0.39, 3.7, 38], "900 K": [0.67, 0.62, 3.7, 36]}}, "undoped_seebeck_coefficient_microvolt_per_K": {"300 K": -353, "600 K": -202, "900 K": -161}, "undoped_seebeck_coefficient_with_scattering_by_density_of_states_microvolt_per_K": {"300 K": -447, "600 K": -214, "900 K": -147}, "undoped_seebeck_coefficient_by_axis_microvolt_per_K": {"best conducting": {"300 K": -365, "600 K": -206, "900 K": -186}, "second": {"300 K": -360, "600 K": -227, "900 K": -164}, "third": {"300 K": -332, "600 K": -172, "900 K": -130}}, "undoped_conductivity_over_relaxation_time_1e18_per_ohm_m_s": {"300 K": 0.0048, "600 K": 0.17, "900 K": 0.76}, "undoped_conductivity_over_relaxation_time_by_axis_1e18_per_ohm_m_s": {"best conducting": {"300 K": 0.005, "600 K": 0.18, "900 K": 0.79}, "second": {"300 K": 0.0047, "600 K": 0.18, "900 K": 0.77}, "third": {"300 K": 0.0045, "600 K": 0.17, "900 K": 0.72}}, "undoped_carriers_of_each_sign_per_cm3": {"300 K": 9600000000000000.0, "600 K": 5e+17, "900 K": 3.1e+18}, "fermi_level_below_the_valence_band_top_eV": {"300 K": [-0.05, 0.01, 0.12, 0.38], "600 K": [-0.17, -0.06, 0.09, 0.36], "900 K": [-0.24, -0.15, 0.04, 0.34]}, "conductivity_mass_in_electron_masses": {"300 K": [0.5, 0.52, 0.65, 0.67], "600 K": [0.61, 0.61, 0.67, 0.69], "900 K": [0.66, 0.66, 0.68, 0.72]}, "seebeck_mass_in_electron_masses": {"300 K": [0.58, 0.61, 0.74, 1.3], "600 K": [0.77, 0.79, 0.92, 1.3], "900 K": [0.97, 0.98, 1.1, 1.3]}, "highest_power_factor_over_relaxation_time_1e10_W_per_m_K2_s": {"300 K": 7.1, "600 K": 24, "900 K": 47}, "doping_at_that_power_factor_per_cm3": {"300 K": 6e+20, "600 K": 8e+20, "900 K": 1e+21}, "seebeck_coefficient_at_that_power_factor_microvolt_per_K": {"300 K": 55, "600 K": 88, "900 K": 110}, "with_a_coefficient_of_at_least_100_microvolt_per_K": {"highest_power_factor_over_relaxation_time_1e10_W_per_m_K2_s": {"300 K": 4.0, "600 K": 24}, "doping_at_that_power_factor_per_cm3": {"300 K": 9e+19, "600 K": 6e+20}, "seebeck_coefficient_at_that_power_factor_microvolt_per_K": {"300 K": 100, "600 K": 100}}, "gap_of_these_bands_eV": 0.27}, "ground_state": {"method": "r²SCAN+rVV10", "program": "dft", "energy_above_hull_meV_per_atom": 23, "magnetic_order": "none"}, "notes_on_the_results": {"notes": ["The bands are r²SCAN's, corrected by a fit to HSE06's own levels at 61 k-points. Near the edges the fit misses a point that is left out of it by about 23 meV, on average.", "The bands have a gap of 0.27 eV, against an overlap of 0.03 eV in r²SCAN with spin–orbit coupling. HSE06 was made self-consistent on a thin k-mesh, which can widen a narrow gap by about 0.05 eV.", "Within 0.3 eV of their top, the valence bands have maxima at a point near k = (0.03, 0, −0.03) (one valley, in one spin–orbit branch). Here k is in the reciprocal axes of the conventional cell. Near the valence band's top the fit misses one of HSE06's own levels by 83 meV, so a valley there may be only the fit's, and the holes' masses and coefficients may be well off. Valleys with a barrier of under 15 meV between them count as one. Where the coupling parts the spins, a valley that is named for a point may lie beside it.", "If the real crystal has a gap, even HSE06 may leave it too narrow or closed, since the structure was relaxed without one, which can move the bonds that set it.", "The undoped crystal's own electrons and holes change the coefficient by 10 μV/K or more up to 10¹⁹ per cm³ at 600 K and up to 10¹⁹ at 900 K, and the second set's often at heavier doping and lower temperature too. Those values, of which some even have their sign reversed, hang on the gap, and on giving electrons and holes the same relaxation time.", "The highest power factor is sought among the dopings of 10¹⁷ to 10²¹ per cm³ that give the coefficient the carriers' own sign, and leave the Fermi level within 0.5 eV of the gap. At 900 K it is still rising at one of those limits. At 300 and 600 K its coefficient is under 100 μV/K in size, so the carriers' own conduction of heat would leave a poor thermoelectric."]}, "run_times": {"this_property": ["r²SCAN single point, 2 runs (8 atoms): 18 s (50 k-points) and 82 s (432 k-points) on 4 vCPUs (Intel Xeon Platinum 8488C).", "r²SCAN single point with band energies, 2 runs (8 atoms, 200 k-points): 23 s (bands at 13 k-points) and 2.2 min (bands at 296 k-points) on 4 vCPUs (Intel Xeon).", "r²SCAN single point with band energies (8 atoms, 200 k-points, bands at 10 k-points): 6 s on 16 vCPUs (AMD EPYC).", "r²SCAN+SOC single point with band energies, 9 runs (8 atoms, 240 k-points): from 40 s (bands at 7 k-points) to 78 s (bands at 83 k-points) on 16 vCPUs (AMD EPYC), summing to 9.4 min.", "Gaussian-process model of a hybrid's correction to the bands, 5 runs: 2 to 3 s each on 4 vCPUs, summing to 12 s.", "HSE06+SOC single point with band energies, 2 runs (8 atoms, 16 k-points, light settings): 4.3 min (bands at 12 k-points) and 4.7 min (bands at 18 k-points) on 16 vCPUs (AMD EPYC).", "r²SCAN+SOC single point with band energies, 2 runs (8 atoms, 240 k-points): 37 s (bands at 6 k-points) and 44 s (bands at 20 k-points) on 16 vCPUs (AMD EPYC).", "HSE06+SOC single point with band energies, 2 runs (8 atoms, 16 k-points, bands at 12 k-points, light settings): 2.5 to 2.7 min each on 16 vCPUs (AMD EPYC).", "BoltzTraP2, band interpolation and Boltzmann transport (8 atoms, 8 bands, 381 irreducible k-points): 20 s on 4 vCPUs (Intel Xeon).", "BoltzTraP2, band interpolation and search for valleys (8 atoms, 8 bands, 381 irreducible k-points): 17 s on 4 vCPUs (Intel Xeon).", "Together these used 7.0 vCPU-hours."]}}